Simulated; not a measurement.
{"formula": "ZnMn2(PO4)2", "space_group": "C2/c", "property": "refractive index and optical absorption", "method": {"name": "r²SCAN+U by independent particles, moved to HSE06's gap, without excitons, local fields, phonons or spin–orbit coupling", "program": "dft", "known_error": "We have no test on magnets, and in our tests on 54 other crystals with direct gaps over 1.2 eV, it missed the refractive index measured below the gap by 3% on average."}, "notes": ["In a magnet one shift for all transitions is crude, and those within an ion's own shell, which colour many such crystals, are missing.", "The onsets share the error of HSE06's gap. We have no test on such salts of divalent manganese, and in our tests on ten ionic halides without moments, to which it gave 4 to 6 eV, HSE06 was 1.1 to 2.6 eV narrower than the measured band gap.", "The remaining notes are on the crystal's structure and ground state.", "In our tests on oxides of divalent Mn or Ni, the gap in r²SCAN with a U was mostly too narrow, by up to 1.8 eV.", "r²SCAN+U can choose the wrong magnetic order, or give one to a crystal that really has none."], "structure": {"cell": {"a": 15.92, "b": 4.918, "c": 17.08, "beta": 115.59}, "sites": [["Zn", "8f", 0.2374, 0.066, 0.1666], ["Mn", "4a", 0, 0, 0], ["Mn", "4e", 0, 0.6912, 0.25], ["Mn", "8f", 0.1358, 0.4272, 0.9631], ["P", "8f", 0.1013, 0.4717, 0.6329], ["P", "8f", 0.1565, 0.052, 0.3773], ["O", "8f", 0.0123, 0.4754, 0.6471], ["O", "8f", 0.0788, 0.35, 0.0519], ["O", "8f", 0.1049, 0.0387, 0.7839], ["O", "8f", 0.1019, -0.0084, 0.9326], ["O", "8f", 0.1221, 0.1799, 0.6124], ["O", "8f", 0.1838, 0.3568, 0.3841], ["O", "8f", 0.1872, 0.4094, 0.2104], ["O", "8f", 0.2446, 0.1313, 0.9186]], "relaxed_in": "r²SCAN+U (U = 1.7 eV on Mn)", "starting_structure": "a calculated one from the Materials Project"}, "values": {"refractive_index_at_long_wavelengths": 1.72, "electronic_permittivity": 2.96, "refractive_index_at_589_nm": 1.74, "birefringence_at_long_wavelengths": 0.006, "birefringence_at_589_nm": 0.006, "abbe_number": 58, "onset_of_direct_absorption_at_1_per_μm_eV": 5.41, "onset_above_band_gap_eV": 1.17, "onset_of_direct_absorption_at_10_per_μm_eV": 6.85, "direct_absorption_at_589_nm_per_μm": 0, "efficiency_of_an_ideal_solar_cell_0.5_μm_thick_by_direct_absorption_percent": 0.0}, "ground_state": {"method": "r²SCAN+U", "program": "dft", "energy_above_hull_meV_per_atom": 42, "magnetic_order": "antiferromagnetic"}, "notes_on_the_results": {"notes": ["Every transition is moved up by 1.07 eV, which makes the least direct gap 4.27 eV, as in HSE06. The band gap in HSE06 is 4.24 eV, and without phonons nothing is absorbed between the two.", "The transition across r²SCAN+U's least direct gap is weak: its Kane energy 2|p|²/m is 0.03 eV, as a mean over polarisations. The first transition at that point whose mean Kane energy is 1 eV or more lies 2.91 eV higher.", "Direct absorption that is under 1 per μm, but can still matter in a thick piece, begins at the least direct gap of 4.27 eV.", "Some polarisation reaches 1 per μm at 5.33 eV, and at 5.48 eV all of them do, a spread of 0.15 eV. The first polarisation lies nearly perpendicular to the bc plane and the last at 7° from b, 87° apart."]}, "run_times": {"this_property": ["HSE06 single point (104 atoms, 4 k-points, spin-polarised): 1.8 min on 32 vCPUs (Intel Xeon).", "r²SCAN+U single point with independent-particle optics (104 atoms, 50 k-points, 754 bands, k·p interpolation between the k-points, spin-polarised): 14 min on 32 vCPUs (Intel Xeon).", "r²SCAN+U single point with independent-particle optics (104 atoms, 50 k-points, 1 k-point for the optics, 231 empty bands, spin-polarised): 17 min on 32 vCPUs (Intel Xeon).", "Together these used 17 vCPU-hours."]}}